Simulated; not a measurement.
{"formula": "La2CoRh4P3", "space_group": "P-4m2", "property": "magnetocrystalline anisotropy and orbital moments", "method": {"name": "r²SCAN with spin–orbit coupling, in the projected form, by second variation, summed by tetrahedra", "program": "dft", "known_error": "On 20 ferromagnetic metals in our tests, given their measured structures and orders, it had the measured easy direction for 16 and the anisotropy constant within a factor of two for 10, but another order can reverse its sign. r²SCAN has no unique form for spins that can tilt. On 60 random magnets with small cells, in the DFT code but with smearing, older PAW data and coarser k-meshes, the spin–orbit part in its multicollinear form, which we trust less, differed from the projected form's by a median of 21%, and had the other sign for 6. In the projected form, second variation came within 10% of self-consistent runs for 56 of the 58 of those that had both."}, "notes": ["These values belong to the calculated collinear order, which may well not be the real one, and another order would have others.", "The anisotropy is for 0 K, and includes the dipolar energy. We haven't tested the orbital moments against measurements.", "An element's sites are numbered as they come in the structure.", "The remaining notes are on the crystal's structure and ground state.", "r²SCAN puts the magnetic metals Cr, Fe and Co too low in energy beside many of their compounds, so one that has been made can seem unstable, most of all where that element is among its competing phases.", "r²SCAN can give a metal moments that are too large, or that the real one lacks, and can choose the wrong order."], "caution": "The crystal's structure or ground state is in some doubt; see the notes after the results.", "values": {"anisotropy_constant_MJ_per_m3": -0.24, "anisotropy_energy_meV_per_magnetic_atom": -0.25, "easy_plane_at_right_angles_to": "c", "direction_is_clear_of_the_k_point_error": true, "spin_magnetisation_T": 0.17, "orbital_moments_μB": {"spins along c": {"La": -0.003, "Co": 0.068, "Rh1": 0.003, "Rh3": 0.023}, "spins along a": {"La": -0.003, "Co": 0.078, "Rh1": 0.0, "Rh3": 0.018}}}, "structure": {"cell": {"a": 4.136, "c": 9.896}, "sites": [["La", "2g", 0, 0.5, 0.2455], ["Co", "1a", 0, 0, 0], ["Rh", "1c", 0.5, 0.5, 0.5], ["Rh", "1d", 0, 0, 0.5], ["Rh", "2g", 0, 0.5, 0.8755], ["P", "1b", 0.5, 0.5, 0], ["P", "2g", 0, 0.5, 0.6348]], "relaxed_in": "r²SCAN", "starting_structure": "a calculated one from the Alexandria database"}, "ground_state": {"method": "r²SCAN", "program": "dft", "energy_above_hull_meV_per_atom": 73, "magnetic_order": "ferromagnetic", "kind_of_order_is_decided_in_this_method": false}, "notes_on_the_results": {"notes": ["Spin–orbit coupling is added to the collinear state by second variation. In r²SCAN the spin moments within atomic spheres are Co 2.07, Rh3 0.25, P1 0.03 μB.", "The spins lie in the plane at right angles to c. Along c they cost 0.251 meV per magnetic atom more, so K = −0.238 MJ/m³, to within about 0.063 from the k-points and how they are summed.", "In meV per magnetic atom, the energy along a less that along c is made of −0.207 from spin–orbit coupling in second variation with smearing, −0.023 from removing the smearing and −0.021 from the dipolar fields between the atoms (without a sample's shape). Half the change in each element's spin–orbit energy is La −0.003, Co −0.223, Rh +0.017, P +0.006. That splits what two elements cause together equally between them, and would add up to the first part if second order were exact.", "Orbital moments are means over a site's atoms, projected on orthogonalised (Löwdin) atomic orbitals, in second variation, and positive where parallel to the atom's spin.", "The anisotropy field 2|K|/M would be 3.47 T, but no field, magnetic hardness or energy product is given as a value where μ₀M is under 0.2 T.", "The dipolar part is summed over the spin density of the run without spin–orbit coupling. It leaves out each atom's field on itself, taking an atom to be all the points that lie nearest to it. With touching spheres as the atoms, it would be −0.025 meV per magnetic atom, in place of −0.021.", "In its projected form, r²SCAN sees the spin density only along the direction that is being tested, so a tilt of the spins away from that direction has no exchange field.", "The finest k-mesh has 8,748 points. The directions' energies are summed on it by tetrahedra, which have no smearing but converge more slowly with the k-mesh. The density, the spin and orbital moments and the elements' shares have a Gaussian smearing of 0.1 eV. The PAW data and the cutoff, of 561 eV, are the defaults of the DFT code.", "The remaining notes are on the crystal's structure and ground state.", "The magnetic order is undecided, since the lowest states are too close to rank with confidence."]}, "run_times": {"this_property": ["r²SCAN single point (10 atoms, 324 k-points, spin-polarised): 57 s on 4 vCPUs (Intel Xeon).", "NumPy and SciPy, dipolar sum over the spin density: 6 s on 4 vCPUs (Intel Xeon).", "r²SCAN single point with force-theorem magnetic anisotropy, continued from the converged state, 2 runs (10 atoms, 324 k-points, spin-polarised): 5.6 min (2,592-point k-mesh for the non-self-consistent bands) and 13 min (8,748-point k-mesh for the non-self-consistent bands) on 4 vCPUs (Intel Xeon).", "Together these used 78 vCPU-minutes."]}}